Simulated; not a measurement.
{"series": "decomposition of an adsorbed fragment, as the reaction changes (crystal: Si; face: (001)-2×1; cover of the other sites: none; site: the two atoms of one dimer; other atom's group: Cl; top layers: with its top layer of Ge)", "what_changes": "the reaction", "about": "These values are gathered from the members' own records, and the series may have further members that aren't given here. A pair of members is compared in the methods that have both. The methods disagree on it if two put it in opposite orders, each by more than any stated margin, and it's otherwise too close to tell if one is within that margin. Signs are counted likewise. A percentage is null where the mean size is within the margin. Agreement between methods doesn't show that they're right.", "quantities": [{"quantity": "the barrier from the lowest earlier minimum on the surface to the saddle, in eV", "methods_and_checks": ["Plane-wave PAW DFT on slabs in VASP 6.6.1, with no zero-point terms. A learned potential proposed the structures, r²SCAN+rVV10 converged them, and any other method is a single point on those. This sort of step missed our check against measurements. Against a barrier that we estimated from the measured lifetime of SiH₃ on Si(001) and an assumed prefactor, with zero-point terms added and the lowest of our mechanisms, r²SCAN+rVV10 was 0.34 eV too low (36% of its size). On the same structures the error was 0.34 eV (37%) in HSE06-D3(BJ), 0.53 eV (56%) in rev-vdW-DF2, 0.40 eV (43%) in RPBE. These checks, and any counts of repeated searches, are from calculations in our DFT code, another code. On our DFT code's structures for 81 cases, VASP's barriers and energies differed from that code's by a mean 0.016 eV in r²SCAN+rVV10 (1.4% of their mean size), by 0.009 eV or less in HSE06-D3(BJ) and RPBE (under 1%), and by 0.031 eV in rev-vdW-DF2 (3%). In the 38 quickest of 64 cases that were repeated whole, r²SCAN+rVV10's values differed by a median 0.013 eV (1%). But three of those searches ended with another path or site, and had values up to fourfold, or 1.5 eV, apart. RPBE has no dispersion term, so can put a state that dispersion binds, as it does a large adsorbed molecule, far too high. The methods' agreement is therefore also counted without it."], "members": [{"member": "AlCl₂* → AlCl* + Cl*, at the two atoms of one dimer (Ge–AlCl₂ and Ge–Cl)", "note": "Its own record lists a doubt.", "r²SCAN+rVV10": 0.32, "HSE06-D3(BJ)": 0.3, "rev-vdW-DF2": 0.35, "RPBE": 0.34}, {"member": "GaCl₂* → GaCl* + Cl*, at the two atoms of one dimer (Ge–GaCl₂ and Ge–Cl)", "note": "Its own record lists a doubt.", "r²SCAN+rVV10": 1.05, "HSE06-D3(BJ)": 1.11, "rev-vdW-DF2": 0.83, "RPBE": 0.86}, {"member": "PCl₂* → PCl* + Cl*, at the two atoms of one dimer (Ge–PCl₂ and Ge–Cl)", "note": "Its own record lists a doubt.", "r²SCAN+rVV10": 0.45, "HSE06-D3(BJ)": 0.68, "rev-vdW-DF2": 0.42, "RPBE": 0.38}], "agreement": {"margin": 0.03, "all methods but RPBE": {"on_each_member's_sign": {"agree": 3, "disagree": 0}, "on_each_pair's_order": {"agree": 3, "disagree": 0}}, "all methods": {"on_each_member's_sign": {"agree": 3, "disagree": 0}, "on_each_pair's_order": {"agree": 3, "disagree": 0}}, "HSE06-D3(BJ) against r²SCAN+rVV10": {"on_each_member's_sign": {"agree": 3, "disagree": 0}, "on_each_pair's_order": {"agree": 3, "disagree": 0}, "mean_difference": 0.09, "mean_absolute_difference_as_percent_of_the_mean_size": 17.0, "mean_absolute_difference_in_changes_between_members_as_percent_of_their_mean_size": 34.2}, "rev-vdW-DF2 against r²SCAN+rVV10": {"on_each_member's_sign": {"agree": 3, "disagree": 0}, "on_each_pair's_order": {"agree": 3, "disagree": 0}, "mean_difference": -0.0733, "mean_absolute_difference_as_percent_of_the_mean_size": 15.4, "mean_absolute_difference_in_changes_between_members_as_percent_of_their_mean_size": 34.2}, "RPBE against r²SCAN+rVV10": {"on_each_member's_sign": {"agree": 3, "disagree": 0}, "on_each_pair's_order": {"agree": 3, "disagree": 0}, "mean_difference": -0.08, "mean_absolute_difference_as_percent_of_the_mean_size": 15.4, "mean_absolute_difference_in_changes_between_members_as_percent_of_their_mean_size": 28.8}}}, {"quantity": "the largest rise on the whole way from the reactants to the products, any desorption included, in eV", "methods_and_checks": ["Plane-wave PAW DFT on slabs in VASP 6.6.1, with no zero-point terms. A learned potential proposed the structures, r²SCAN+rVV10 converged them, and any other method is a single point on those. This sort of step missed our check against measurements. Against a barrier that we estimated from the measured lifetime of SiH₃ on Si(001) and an assumed prefactor, with zero-point terms added and the lowest of our mechanisms, r²SCAN+rVV10 was 0.34 eV too low (36% of its size). On the same structures the error was 0.34 eV (37%) in HSE06-D3(BJ), 0.53 eV (56%) in rev-vdW-DF2, 0.40 eV (43%) in RPBE. These checks, and any counts of repeated searches, are from calculations in our DFT code, another code. On our DFT code's structures for 81 cases, VASP's barriers and energies differed from that code's by a mean 0.016 eV in r²SCAN+rVV10 (1.4% of their mean size), by 0.009 eV or less in HSE06-D3(BJ) and RPBE (under 1%), and by 0.031 eV in rev-vdW-DF2 (3%). In the 38 quickest of 64 cases that were repeated whole, r²SCAN+rVV10's values differed by a median 0.013 eV (1%). But three of those searches ended with another path or site, and had values up to fourfold, or 1.5 eV, apart. RPBE has no dispersion term, so can put a state that dispersion binds, as it does a large adsorbed molecule, far too high. The methods' agreement is therefore also counted without it."], "members": [{"member": "AlCl₂* → AlCl* + Cl*, at the two atoms of one dimer (Ge–AlCl₂ and Ge–Cl)", "note": "Its own record lists a doubt.", "r²SCAN+rVV10": 0.32, "HSE06-D3(BJ)": 0.3, "rev-vdW-DF2": 0.35, "RPBE": 0.34}, {"member": "GaCl₂* → GaCl* + Cl*, at the two atoms of one dimer (Ge–GaCl₂ and Ge–Cl)", "note": "Its own record lists a doubt.", "r²SCAN+rVV10": 1.05, "HSE06-D3(BJ)": 1.11, "rev-vdW-DF2": 0.83, "RPBE": 0.86}, {"member": "PCl₂* → PCl* + Cl*, at the two atoms of one dimer (Ge–PCl₂ and Ge–Cl)", "note": "Its own record lists a doubt.", "r²SCAN+rVV10": 0.45, "HSE06-D3(BJ)": 0.68, "rev-vdW-DF2": 0.42, "RPBE": 0.38}], "agreement": {"margin": 0.03, "all methods but RPBE": {"on_each_member's_sign": {"agree": 3, "disagree": 0}, "on_each_pair's_order": {"agree": 3, "disagree": 0}}, "all methods": {"on_each_member's_sign": {"agree": 3, "disagree": 0}, "on_each_pair's_order": {"agree": 3, "disagree": 0}}, "HSE06-D3(BJ) against r²SCAN+rVV10": {"on_each_member's_sign": {"agree": 3, "disagree": 0}, "on_each_pair's_order": {"agree": 3, "disagree": 0}, "mean_difference": 0.09, "mean_absolute_difference_as_percent_of_the_mean_size": 17.0, "mean_absolute_difference_in_changes_between_members_as_percent_of_their_mean_size": 34.2}, "rev-vdW-DF2 against r²SCAN+rVV10": {"on_each_member's_sign": {"agree": 3, "disagree": 0}, "on_each_pair's_order": {"agree": 3, "disagree": 0}, "mean_difference": -0.0733, "mean_absolute_difference_as_percent_of_the_mean_size": 15.4, "mean_absolute_difference_in_changes_between_members_as_percent_of_their_mean_size": 34.2}, "RPBE against r²SCAN+rVV10": {"on_each_member's_sign": {"agree": 3, "disagree": 0}, "on_each_pair's_order": {"agree": 3, "disagree": 0}, "mean_difference": -0.08, "mean_absolute_difference_as_percent_of_the_mean_size": 15.4, "mean_absolute_difference_in_changes_between_members_as_percent_of_their_mean_size": 28.8}}}, {"quantity": "the reaction energy, in eV", "methods_and_checks": ["Plane-wave PAW DFT on slabs in VASP 6.6.1, with no zero-point terms. A learned potential proposed the structures, r²SCAN+rVV10 converged them, and any other method is a single point on those. This sort of step missed our check against measurements. Against a barrier that we estimated from the measured lifetime of SiH₃ on Si(001) and an assumed prefactor, with zero-point terms added and the lowest of our mechanisms, r²SCAN+rVV10 was 0.34 eV too low (36% of its size). On the same structures the error was 0.34 eV (37%) in HSE06-D3(BJ), 0.53 eV (56%) in rev-vdW-DF2, 0.40 eV (43%) in RPBE. These checks, and any counts of repeated searches, are from calculations in our DFT code, another code. On our DFT code's structures for 81 cases, VASP's barriers and energies differed from that code's by a mean 0.016 eV in r²SCAN+rVV10 (1.4% of their mean size), by 0.009 eV or less in HSE06-D3(BJ) and RPBE (under 1%), and by 0.031 eV in rev-vdW-DF2 (3%). In the 38 quickest of 64 cases that were repeated whole, r²SCAN+rVV10's values differed by a median 0.013 eV (1%). But three of those searches ended with another path or site, and had values up to fourfold, or 1.5 eV, apart. RPBE has no dispersion term, so can put a state that dispersion binds, as it does a large adsorbed molecule, far too high. The methods' agreement is therefore also counted without it."], "members": [{"member": "AlCl₂* → AlCl* + Cl*, at the two atoms of one dimer (Ge–AlCl₂ and Ge–Cl)", "note": "Its own record lists a doubt.", "r²SCAN+rVV10": 0.09, "HSE06-D3(BJ)": 0.09, "rev-vdW-DF2": 0.2, "RPBE": 0.17}, {"member": "GaCl₂* → GaCl* + Cl*, at the two atoms of one dimer (Ge–GaCl₂ and Ge–Cl)", "note": "Its own record lists a doubt.", "r²SCAN+rVV10": -0.25, "HSE06-D3(BJ)": -0.23, "rev-vdW-DF2": -0.14, "RPBE": -0.2}, {"member": "PCl₂* → PCl* + Cl*, at the two atoms of one dimer (Ge–PCl₂ and Ge–Cl)", "note": "Its own record lists a doubt.", "r²SCAN+rVV10": -0.42, "HSE06-D3(BJ)": -0.39, "rev-vdW-DF2": -0.28, "RPBE": -0.43}], "agreement": {"margin": 0.03, "all methods but RPBE": {"on_each_member's_sign": {"agree": 3, "disagree": 0}, "on_each_pair's_order": {"agree": 3, "disagree": 0}}, "all methods": {"on_each_member's_sign": {"agree": 3, "disagree": 0}, "on_each_pair's_order": {"agree": 3, "disagree": 0}}, "HSE06-D3(BJ) against r²SCAN+rVV10": {"on_each_member's_sign": {"agree": 3, "disagree": 0}, "on_each_pair's_order": {"agree": 3, "disagree": 0}, "mean_difference": 0.0167, "mean_absolute_difference_as_percent_of_the_mean_size": 6.6, "mean_absolute_difference_in_changes_between_members_as_percent_of_their_mean_size": 5.9}, "rev-vdW-DF2 against r²SCAN+rVV10": {"on_each_member's_sign": {"agree": 3, "disagree": 0}, "on_each_pair's_order": {"agree": 3, "disagree": 0}, "mean_difference": 0.12, "mean_absolute_difference_as_percent_of_the_mean_size": 47.4, "mean_absolute_difference_in_changes_between_members_as_percent_of_their_mean_size": 5.9}, "RPBE against r²SCAN+rVV10": {"on_each_member's_sign": {"agree": 3, "disagree": 0}, "on_each_pair's_order": {"agree": 3, "disagree": 0}, "mean_difference": 0.04, "mean_absolute_difference_as_percent_of_the_mean_size": 18.4, "mean_absolute_difference_in_changes_between_members_as_percent_of_their_mean_size": 17.6}}}]}